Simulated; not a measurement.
{"formula": "PbMgI4", "space_group": "C2/m", "property": "electric field gradients and quadrupole couplings", "method": {"name": "r²SCAN+rVV10", "program": "dft", "known_error": "In our tests on 74 crystals, 83 quadrupole couplings of various elements lay typically 10% from the measured ones, and within 25% four times in five, though small ones can be far off."}, "notes": ["The gradients are for atoms at rest. Vzz is the tensor's principal value of largest size. A coupling is the size of eQVzz/h, for the isotope's tabulated quadrupole moment Q (Stone, IAEA, INDC(NDS)-0833, 2021). A site's number counts its element's sites in the structure's order.", "Spin–orbit coupling is left out, which can move the gradients at and beside Pb and I. In our tests it moved some heavy elements' by next to nothing, and Bi's in Bi₂Se₃ by over half.", "We haven't compared a gradient at Pb with measurement, so the known error doesn't cover it.", "The remaining notes are on the crystal's structure and ground state.", "Without spin–orbit coupling, the gap in r²SCAN+rVV10 of a halide of Tl or Pb is typically about 10% too narrow.", "With spin–orbit coupling a gap in r²SCAN+rVV10 is usually too narrow, so it needn't be nearer the real one than the gap without."], "caution": "Some of these results are doubtful; see the notes after them.", "values": {"sites": {"Pb": {"Vzz_1e21_V_per_m2": 3.88, "asymmetry": 0.94}, "Mg": {"Vzz_1e21_V_per_m2": -0.26, "asymmetry": 0.65, "isotope": "25Mg", "quadrupole_coupling_size_MHz": 1.27, "highest_NQR_line_MHz": 0.357}, "I1": {"Vzz_1e21_V_per_m2": -6.98, "asymmetry": 0.14, "Vzz_axis": "at 51° to its shortest bond (to Mg)", "isotope": "127I", "quadrupole_coupling_size_MHz": 116, "highest_NQR_line_MHz": 34.7}, "I2": {"Vzz_1e21_V_per_m2": 7.43, "asymmetry": 0.19, "Vzz_axis": "at 61° to its shortest bond (to Mg)", "isotope": "127I", "quadrupole_coupling_size_MHz": 124, "highest_NQR_line_MHz": 36.8}}}, "structure": {"cell": {"a": 15.716, "b": 4.324, "c": 7.744, "beta": 118.03}, "sites": [["Pb", "2a", 0, 0, 0], ["Mg", "2d", 0, 0.5, 0.5], ["I", "4i", 0.1228, 0, 0.7651], ["I", "4i", 0.3715, 0, 0.6777]], "relaxed_in": "r²SCAN+rVV10", "starting_structure": "a calculated one from the Alexandria database"}, "ground_state": {"method": "r²SCAN+rVV10", "program": "dft", "energy_above_hull_meV_per_atom": 20, "magnetic_order": "none"}, "notes_on_the_results": {"notes": ["By Löwdin's projections, I1's p orbital along the axis of Vzz holds 1.88 electrons, and the two across it 1.82 each on average; I2's p orbital along the axis of Vzz holds 1.75 electrons, and the two across it 1.81 each on average. These counts move charge from anions to cations, so they compare only between sites with like neighbours, and to about 0.03 electron. In our tests an imbalance of under 0.2 electron followed the gradient poorly.", "Where the asymmetry is near 1, Vzz's sign and axis say little."]}, "run_times": {"this_property": ["r²SCAN+rVV10 single point with electric field gradients (6 atoms, 200 k-points): 41 s on 4 vCPUs (Intel Xeon).", "r²SCAN+rVV10 single point (6 atoms, 200 k-points): 32 s on 4 vCPUs (Intel Xeon).", "Together these used 4.9 vCPU-minutes."]}}